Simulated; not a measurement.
{"formula": "Ca3Ni3Al", "space_group": "Cmcm", "property": "electric field gradients and quadrupole couplings", "method": {"name": "r²SCAN", "program": "our DFT code", "known_error": "In our tests on 74 crystals, 83 quadrupole couplings of various elements lay typically 10% from the measured ones, and within 25% four times in five, though small ones can be far off."}, "notes": ["The gradients are for atoms at rest. Vzz is the tensor's principal value of largest size. A coupling is the size of eQVzz/h, for the isotope's tabulated quadrupole moment Q (Stone, IAEA, INDC(NDS)-0833, 2021). A site's number counts its element's sites in the structure's order."], "caution": "Some of these results are doubtful; see the notes after them.", "structure": {"cell": {"a": 4.081, "b": 10.561, "c": 13.036}, "sites": [["Ca", "4c", 0, 0.0077, 0.25], ["Ca", "8f", 0, 0.2778, 0.6068], ["Ni", "4c", 0, 0.3285, 0.25], ["Ni", "8f", 0, 0.4343, 0.0864], ["Al", "4a", 0, 0, 0]], "relaxed_in": "r²SCAN", "starting_structure": "a calculated one from the Alexandria database"}, "values": {"sites": {"Ca1": {"Vzz_1e21_V_per_m2": 1.82, "asymmetry": 0.26, "isotope": "43Ca", "quadrupole_coupling_size_MHz": 1.79, "highest_NQR_line_MHz": 0.381}, "Ca2": {"Vzz_1e21_V_per_m2": 3.04, "asymmetry": 0.87, "isotope": "43Ca", "quadrupole_coupling_size_MHz": 3.0, "highest_NQR_line_MHz": 0.59}, "Ni1": {"Vzz_1e21_V_per_m2": -1.61, "asymmetry": 0.53, "isotope": "61Ni", "quadrupole_coupling_size_MHz": 6.32, "highest_NQR_line_MHz": 3.3}, "Ni2": {"Vzz_1e21_V_per_m2": -2.67, "asymmetry": 0.29, "isotope": "61Ni", "quadrupole_coupling_size_MHz": 10.4, "highest_NQR_line_MHz": 5.29}, "Al": {"Vzz_1e21_V_per_m2": 3.29, "asymmetry": 0.57, "Vzz_axis": "at 90° to its shortest bond (to Ni)", "isotope": "27Al", "quadrupole_coupling_size_MHz": 11.6, "highest_NQR_line_MHz": 3.31}}}, "ground_state": {"method": "r²SCAN", "program": "our DFT code", "energy_above_hull_meV_per_atom": 41, "magnetic_order": "none"}, "notes_on_the_results": {"notes": ["By Löwdin's projections, Al's p orbital along the axis of Vzz holds 0.85 electrons, and the two across it 0.88 each on average. These counts move charge from anions to cations, so they compare only between sites with like neighbours, and to about 0.03 electron. In our tests an imbalance of under 0.2 electron followed the gradient poorly.", "The gradient at Ni1 and Ni2 is less sure than the known error says. In our repeats of gradients over 0.3 × 10²¹ V/m² that passed our other checks, our DFT code's and VASP's sizes differed by over a quarter at 17 of 48 sites of Ni and 12 of 44 of Ir, against 4% of all others.", "At Ca1, Ca2, Ni1 and Ni2, a coarser mesh of k-points may change the gradient by up to a quarter, or by 0.04 × 10²¹ V/m² where it is small.", "Where the asymmetry is near 1, Vzz's sign and axis say little."]}, "run_times": {"this_property": ["Our DFT code, r²SCAN single point with electric field gradients, 2 runs (14 atoms): 18 s (324 k-points) and 24 s (648 k-points) on 16 vCPUs (AMD EPYC).", "Our DFT code, r²SCAN single point (14 atoms, 324 k-points): 19 s on 16 vCPUs (AMD EPYC).", "Together these used 16 vCPU-minutes."]}}